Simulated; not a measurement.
{"formula": "FeIrCl6", "space_group": "P-31c", "property": "altermagnetism and spin splitting", "method": {"name": "r²SCAN+U+rVV10 (U = 2.5 eV on Fe)", "program": "dft", "known_error": "Its classing of a given order agreed with a second analysis for all 137 antiferromagnets in our tests, so it is as sure as the calculated order and structure."}, "notes": ["These values belong to the calculated collinear order, which may well not be the real one, and another order would have others.", "In the calculated order, spins are opposed in all of the Fe–Fe pairs at 5.71 Å and in none at 6.02 Å. The real crystal's pattern can be another.", "The values leave out spin–orbit coupling.", "The remaining notes are on the crystal's structure and ground state.", "In our tests on five chlorides and bromides, the gap in r²SCAN with a U was up to 1.5 eV too narrow.", "With spin–orbit coupling a gap in r²SCAN+U+rVV10 is usually too narrow, so it needn't be nearer the real one than the gap without.", "r²SCAN+U+rVV10 can choose the wrong magnetic order, or give one to a crystal that really has none."], "structure": {"cell": {"a": 6.015, "c": 11.417}, "sites": [["Fe", "2a", 0, 0, 0.25], ["Ir", "2c", "1/3", "2/3", 0.25], ["Cl", "12i", 0.0201, 0.3398, 0.1325]], "relaxed_in": "r²SCAN+U+rVV10 (U = 2.5 eV on Fe)", "starting_structure": "a calculated one, made by putting other elements into a structure from the Materials Project or the Crystallography Open Database and relaxing it with the learned potential PET-OMat"}, "values": {"is_altermagnet": false, "largest_spin_moment_within_a_sphere_μB": 4.03}, "ground_state": {"method": "r²SCAN+U+rVV10", "program": "dft", "energy_above_hull_meV_per_atom": 0, "magnetic_order": "antiferromagnetic"}, "notes_on_the_results": {"notes": ["It isn't an altermagnet, since an inversion takes one spin's atoms to the other's, which makes the two spins' bands the same at every k-point. None of the orders that were searched is one."]}}